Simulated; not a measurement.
{"formula": "Ho5Os4Ge10", "space_group": "P4/mbm", "property": "Bader charges", "method": {"name": "r²SCAN, with Bader's analysis of the density", "program": "our DFT code", "known_error": "In our tests on ten compounds of lanthanides with 4f in the core, our DFT code's charge on the lanthanide was 0.03 to 0.08 e higher than VASP's, and no other element's differed by more."}, "notes": ["Sites are numbered by element in the order of the structure's list, and are given only where an element's atoms differ by 0.05 e or more.", "A Bader charge is not an oxidation state: in a salt it's usually smaller, and in an alloy it also counts how the atoms share the space.", "Our own script averages the atoms' charges, and gives any maximum of the density on a bond between two like atoms of a non-metal or metalloid to those atoms.", "Electrons between the atoms, as in an electride, count as an atom's unless the density has a maximum there.", "The values leave out spin–orbit coupling.", "The remaining notes are on the crystal's structure and ground state.", "Ho is calculated as trivalent, with its 4f electrons held in the core, so their moment and levels are left out. Its PAW file is pslibrary's, regenerated with an added f projector that was set by agreement with VASP.", "The ground state's values with spin–orbit coupling are our DFT code's without it, plus the changes that VASP finds in r²SCAN, since our DFT code can't add it with our PAW files that hold 4f electrons in the core."], "values": {"mean_charges_e": {"Ho": 1.62, "Os": -1.14, "Ge": -0.36}, "charges_of_unlike_sites_e": {"Ho1": 1.62, "Ho2": 1.68, "Ho3": 1.57, "Ge1": -0.65, "Ge2": -0.37, "Ge3": -0.19}, "mean_basin_volumes_Å3": {"Ho": 16.1, "Os": 22.2, "Ge": 19.3}}, "structure": {"cell": {"a": 12.995, "c": 4.284}, "sites": [["Ho", "2a", 0, 0, 0], ["Ho", "4h", 0.1176, 0.6176, 0.5], ["Ho", "4h", 0.3274, 0.8274, 0.5], ["Os", "8i", 0.0187, 0.2468, 0], ["Ge", "4g", 0.4322, 0.9322, 0], ["Ge", "8i", 0.1644, 0.8005, 0], ["Ge", "8j", 0.0079, 0.1582, 0.5]], "relaxed_in": "r²SCAN", "starting_structure": "a calculated one from the Materials Project"}, "ground_state": {"method": "r²SCAN", "program": "our DFT code", "energy_above_hull_meV_per_atom": 0, "magnetic_order_without_4f_moments": "none"}, "run_times": {"this_property": ["Our DFT code, r²SCAN single point with Bader charges (38 atoms, 126 k-points): 2.5 min on 16 vCPUs (Intel Xeon)."]}}